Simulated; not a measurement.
{"formula": "CaCd3O4", "space_group": "Pm-3m", "property": "spin–orbit splittings at the band edges", "method": {"name": "r²SCAN with spin–orbit coupling", "program": "dft", "known_error": "In our tests on 11 semiconductors with no atom heavier than tellurium, r²SCAN's split-off energies were typically 5% under the measured ones (in Carrier and Wei, arXiv:cond-mat/0403409), while its gaps are usually too narrow, and its spin splittings have had only one test against measurement (Sakano et al., arXiv:1205.3005)."}, "notes": ["The bands, and so the gap, were made self-consistent with spin–orbit coupling, with no atom moved.", "The crystal has an inversion, which with time reversal keeps every level twofold, so no band's spins are split.", "The remaining notes are on the crystal's structure and ground state.", "The gap of an oxide of Zn, Cd, In or tetravalent Sn in r²SCAN is often half the real one."], "values": {"r²SCAN_gap_without_the_coupling_eV": 0.44, "r²SCAN_gap_with_the_coupling_eV": 0.42, "valence_top_at": "R", "conduction_bottom_at": "Γ", "valence_spin_splitting_meV": 0, "valence_spin_splitting_coefficient_α_eV_Å": 0, "conduction_spin_splitting_meV": 0, "conduction_spin_splitting_coefficient_α_eV_Å": 0}, "structure": {"cell": {"a": 4.724}, "sites": [["Ca", "1a", 0, 0, 0], ["Cd", "3c", 0, 0.5, 0.5], ["O", "1b", 0.5, 0.5, 0.5], ["O", "3d", 0.5, 0, 0]], "relaxed_in": "r²SCAN", "starting_structure": "a calculated one from the Open Quantum Materials Database"}, "ground_state": {"method": "r²SCAN", "program": "dft", "energy_above_hull_meV_per_atom": 1, "magnetic_order": "none"}, "notes_on_the_results": {"notes": ["Without the coupling, the valence edge at R is a threefold level. With it, the second pair of levels there lies 22 meV lower than the first, and the third 22 meV lower. The closest fit to one threefold level has a split-off energy of 22 meV, with the reverse of the coupling's sign in p orbitals. That doesn't count as a value, since without the coupling another level lies only 205 meV beyond it, and may be among those pairs.", "Without the coupling, the conduction edge isn't a threefold level that lies clear of the other bands, so it gets no split-off energy."]}, "run_times": {"this_property": ["r²SCAN+SOC single point with band energies (8 atoms, 128 k-points, with a search for the band edges over many further k-points): 8 s on 16 vCPUs (Intel Xeon)."]}}